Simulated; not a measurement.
{"formula": "ErRh3Si2", "space_group": "Imma", "property": "plasma frequency and Fermi velocity", "method": {"name": "r²SCAN", "program": "Our DFT code and BoltzTraP2 26.3.1", "known_error": "In our tests on 28 metals, its plasma frequencies missed the measured ones by 13% in the median and were mostly too high, most of all in the magnets Fe and FeSn, at 1.7 and 2.6 times the measured."}, "notes": ["BoltzTraP2 interpolated the bands from 1352 irreducible k-points. The sums over the Fermi surface are at 300 K, without spin–orbit coupling. The plasma frequency is Drude's, unscreened. All electrons are taken to have one mean free path λ, which isn't calculated. Correlations that make electrons heavier are left out.", "The remaining notes are on the crystal's structure and ground state.", "Er is calculated as trivalent, with its 4f electrons held in the core, so their moment and levels are left out. Its PAW file is pslibrary's, regenerated with an added f projector that was set by agreement with VASP."], "caution": "The crystal's structure or ground state is in some doubt; see the notes after the results.", "structure": {"cell": {"a": 7.124, "b": 9.522, "c": 5.503}, "sites": [["Er", "4e", 0, 0.25, 0.7006], ["Rh", "4c", 0.25, 0.25, 0.25], ["Rh", "8f", 0.2861, 0, 0], ["Si", "8h", 0, 0.078, 0.193]], "relaxed_in": "r²SCAN", "starting_structure": "a calculated one from the Materials Project"}, "values": {"plasma_frequency_eV": 2.58, "rms_fermi_velocity_1e5_m_per_s": 5.22, "resistivity_times_mean_free_path_1e-16_ohm_m2": 41.7, "lowest_plasma_frequency_eV": 1.69, "highest_plasma_frequency_eV": 3.73, "resistivity_times_mean_free_path_along_best_axis_1e-16_ohm_m2": 23.1, "resistivity_times_mean_free_path_along_worst_axis_1e-16_ohm_m2": 70.9}, "ground_state": {"method": "r²SCAN", "program": "our DFT code", "energy_above_hull_meV_per_atom": 0, "magnetic_order_without_4f_moments": "none"}, "notes_on_the_results": {"notes": ["The plasma frequency is 3.73 eV along a, 1.78 along b and 1.69 along c, with a root mean square of 2.58. On their own k-mesh, these sums have 0.15 states per eV and atom at the Fermi level.", "The resistivity times λ is 23.1 × 10⁻¹⁶ Ω m² along a, 68.6 along b and 70.9 along c, with a harmonic mean of 41.7.", "The remaining notes are on the crystal's structure and ground state.", "Learned potentials relaxed some other structures of this formula and put them higher, and DFT didn't calculate them, so one may still be lower."]}, "run_times": {"this_property": ["Our DFT code, r²SCAN single point with band energies, 8 runs (12 atoms, 240 k-points): from 9 s (bands at 89 k-points) to 25 s (bands at 676 k-points) on 16 vCPUs (AMD EPYC), summing to 2.7 min.", "BoltzTraP2, band interpolation and Boltzmann transport, 4 runs (12 atoms, 4 bands): from 5 s (89 irreducible k-points) to 15 s (1,352 irreducible k-points) on 4 vCPUs (AMD EPYC), summing to 31 s.", "Together these used 45 vCPU-minutes."]}}